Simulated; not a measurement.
{"formula": "Ce3FeInS7", "space_group": "P6_3", "property": "band gap and magnetic moments under pressure", "method": {"name": "r²SCAN, from cells of slightly less and more volume with the shape and atoms relaxed, at 0 K", "program": "dft", "known_error": "In our tests of r²SCAN on nine mostly stiff crystals without moments, the gap's dE/d ln V was on average 1.0 eV from the measured one and its dE/dP 7 meV per GPa, though a soft crystal's error per GPa can be many times that, and those tests say nothing of a magnet's slopes."}, "notes": ["The remaining notes are on the crystal's structure and ground state.", "r²SCAN leaves the 4f electron of trivalent Ce at the Fermi level, which can make an insulator a metal. A partly filled 4f shell has several states in r²SCAN, and a calculation can end in one that is up to 0.1 eV per atom above the lowest.", "Beside the open 4f shell of trivalent Ce, Eu or Yb, the gap in r²SCAN usually opens at the 4f levels, and was 4 to 8 times too narrow in our tests on five oxides.", "r²SCAN can choose the wrong magnetic order, or give one to a crystal that really has none."], "caution": "Some of these results are doubtful; see the notes after them.", "structure": {"cell": {"a": 10.053, "c": 6.337}, "sites": [["Ce", "6c", 0.1499, 0.3733, 0], ["Fe", "2a", 0, 0, 0.3177], ["In", "2b", "1/3", "2/3", 0.4296], ["S", "2b", "1/3", "2/3", 0.8092], ["S", "6c", 0.081, 0.5671, 0.2602], ["S", "6c", 0.0962, 0.2287, 0.5794]], "relaxed_in": "r²SCAN", "starting_structure": "a measured one from the Crystallography Open Database"}, "values": {"gap_slope_with_pressure_meV_per_GPa": null, "gap_slope_with_log_volume_eV": null, "least_direct_gap_slope_with_log_volume_eV": null, "log_moment_slope_with_log_volume": null, "hydrostatic_bulk_modulus_GPa": null}, "ground_state": {"method": "r²SCAN", "program": "dft", "energy_above_hull_meV_per_atom": 20, "band_gap_eV": 0.44, "magnetic_order": "ferrimagnetic", "kind_of_order_is_decided_in_this_method": false}, "notes_on_the_results": {"notes": ["Under pressure the energy jumps in a strained cell, as it does where the electrons end in another state, so no slope is given.", "Its elastic constants didn't settle whether the structure is mechanically stable, and these results are for it with its symmetry kept.", "The remaining notes are on the crystal's structure and ground state.", "The magnetic order is undecided, since the runs disagree on how the lowest states rank.", "In its magnetic order, a distortion strains the crystal by up to 0.4% and shifts atoms by up to 0.04 Å, which is averaged out in the structure that is given."]}, "run_times": {"this_property": ["r²SCAN relaxation in a fixed cell, with its SCF unconverged (24 atoms, 80 k-points, spin-polarised): 16 min on 16 vCPUs (AMD EPYC).", "r²SCAN relaxation in a fixed cell (24 atoms, 80 k-points, spin-polarised, 10 steps): 2.0 h on 32 vCPUs (AMD EPYC).", "Together these used 67 vCPU-hours."]}}